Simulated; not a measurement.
{"material": "amorphous Si₀.₈Hf₀.₂O₂ on monolayer WSe₂", "family": "amorphous insulators on monolayer channels", "design": {"channel": "WSe2", "host": "Si", "guest": "Hf", "share": 0.2, "nitrogen": 0}, "what": "one periodic stack of amorphous Si₀.₈Hf₀.₂O₂ and monolayer WSe₂, with two interfaces", "formula": "Hf9W12H8O94Se24Si36", "method": "A stack is periodic, with one perfect trigonal prismatic sheet of 12 formula units between the two faces of a film of the insulator. The film was melted and quenched alone by the learned potential PET-MAD, with every mass set to 25 u, and four hydrogens on each face, which extra anions balance (two H₂O in an oxide). Restraints kept it within 21 Å, the anions apart, and each hydrogen on an anion near its face. That potential, with D3's dispersion, laid the sheet on the film and set the stack's height. Then r²SCAN+rVV10 relaxed its atoms for up to about eight steps at Γ, and r²SCAN at one other k-point lined up the sheet and the film's middle by the potentials at their atoms. The insulator's edges are medians over 6 cells of the glass alone, which PET-MAD quenched and r²SCAN relaxed. They are from PBE0 with 1/ε∞ of exact exchange, in one snapshot of PET-MAD's zero-point and 300 K vibrations. The sheet is cut from the 2H crystal, as r²SCAN+rVV10 relaxes that. Its edges are the free sheet's in HSE06, each moved as spin–orbit coupling moves r²SCAN's. The code is our DFT code, but for the crystal, the spin–orbit shifts and the glass's ε∞, which are VASP's.", "check_against_measurements": {"summary": "This method failed its check, against 20 barriers for holes by photoemission on MoS₂ and WS₂ of one or more layers. A change of insulator was 1.31 eV off (root mean square), where 0.5 was allowed and predicting no change gives 1.28. The values were 1.0 eV off, and the worst, one each of TiO₂ and ZnO, 2.5 eV. Three changes of channel on silica were 0.95 eV off, against 0.57. Six conduction edges by internal photoemission were from 0.4 eV too low to 1.4 eV too high. These figures are from before hydrogen was tethered to the anions in the melt. The channel's gap, which the barrier for electrons subtracts, is unchecked, as are the density, the permittivity and the bonds.", "properties": {}}, "caveats": ["The barriers rest on the dipoles of the film's faces, which the potential and the assumed amount of hydrogen set, and the standard errors leave that out. The potential feels no long-range field, and nothing keeps a film unpolarised. So a stack's barriers are for the film's middle, between faces whose own can differ by 2 eV. An insulator that is grown on a sheet may meet it quite differently, and its screening of the sheet's gap isn't included.", "A stack has a gap if r²SCAN gives it over 0.3 eV at its one k-point. The others are averaged in, and the mean is unsound if they are the majority.", "By our own rule, a cell is partly crystallised if its cations' strongest Bragg peak is over half a perfect crystal's. Glassy ones have 0.15 to 0.4 of it, and some lie between.", "The hybrid's gaps of these glasses can miss those of real films by about 2 eV either way. Silica's is 9.9 eV against a measured 8.9 (Afanas'ev and Stesmans, 2000).", "The quick quench leaves defects in some films, such as molecules of water, or silicon with under four anions."], "against_photoemission": "This very pair wasn't compared. In the check's SiO₂ on multilayer WSe₂, the insulator's conduction edge over the channel's valence edge is 0.41 eV below one group's measured value. This design may miss by another amount.", "this_stack": {"electron_barrier_ev": 2.403, "hole_barrier_ev": 4.79, "r2scan_gap_at_one_k_point_ev": 2.301}, "mean_of_all_stacks": {"electron_barrier_ev": 2.256, "hole_barrier_ev": 4.937, "percent_with_a_gap": 93.75}, "partly_crystallised": false, "strongest_bragg_peak_of_the_cations": 0.191, "closest_pair_across_without_hydrogen": {"atoms": "Se–O", "angstrom": 3.11}, "hydrogens_on_no_anion": 0, "oxygens_with_two_or_more_hydrogens": 0, "silicons_with_under_four_anions": 0, "quench_ps": 13.8, "structure_from_learned_potential": {"lattice_angstrom": [[11.424, 0.0, 0.0], [-5.712, 9.894, 0.0], [0.0, 0.0, 27.974]], "sites_fractional": [["W", 0.1637, 0.6859, 0.0649], ["Se", 0.8315, 0.355, 0.0059], ["Se", 0.8311, 0.3533, 0.1241], ["W", 0.3311, 0.0196, 0.0646], ["Se", 0.9976, 0.686, 0.0053], ["Se", 0.9972, 0.6877, 0.1238], ["W", 0.1642, 0.186, 0.0644], ["Se", 0.831, 0.8525, 0.0043], ["Se", 0.8306, 0.8535, 0.1236], ["W", 0.3317, 0.5194, 0.0645], ["Se", 0.9985, 0.187, 0.0046], ["Se", 0.9969, 0.1853, 0.1238], ["W", 0.4977, 0.8527, 0.0642], ["Se", 0.1643, 0.5194, 0.0053], ["Se", 0.1642, 0.5185, 0.1237], ["W", 0.4979, 0.3534, 0.0649], ["Se", 0.165, 0.0197, 0.0049], ["Se", 0.1643, 0.0195, 0.124], ["W", 0.6644, 0.6863, 0.0642], ["Se", 0.3315, 0.3527, 0.0052], ["Se", 0.3305, 0.3526, 0.1241], ["W", 0.8319, 0.0197, 0.0637], ["Se", 0.4975, 0.6861, 0.0047], ["Se", 0.4982, 0.6872, 0.1238], ["W", 0.6645, 0.1878, 0.0643], ["Se", 0.3296, 0.8514, 0.0058], ["Se", 0.3315, 0.8529, 0.124], ["W", 0.8303, 0.5204, 0.065], ["Se", 0.4975, 0.1871, 0.0054], ["Se", 0.4977, 0.1859, 0.124], ["W", 0.9972, 0.8535, 0.0642], ["Se", 0.6643, 0.5193, 0.005], ["Se", 0.664, 0.5208, 0.1244], ["W", 0.9973, 0.3522, 0.0646], ["Se", 0.6641, 0.0206, 0.0047], ["Se", 0.6657, 0.0209, 0.1224], ["Si", 0.4873, 0.3313, 0.377], ["Hf", 0.4953, 0.9107, 0.6742], ["O", 0.8414, 0.0236, 0.42], ["O", 0.5187, 0.4209, 0.5233], ["O", 0.0472, 0.6861, 0.4917], ["O", 0.512, 0.6669, 0.358], ["O", 0.291, 0.1048, 0.4638], ["O", 0.5039, 0.1218, 0.5067], ["O", 0.2385, 0.4776, 0.3778], ["O", 0.4261, 0.9627, 0.2864], ["Si", 0.0778, 0.5996, 0.2748], ["O", 0.5695, 0.8712, 0.8699], ["O", 0.7864, 0.8352, 0.3429], ["O", 0.9418, 0.7476, 0.7218], ["O", 0.9799, 0.3175, 0.5806], ["O", 0.2637, 0.0058, 0.5503], ["O", 0.3503, 0.7761, 0.3828], ["O", 0.3317, 0.5892, 0.5901], ["O", 0.8584, 0.1059, 0.2597], ["Si", 0.4714, 0.447, 0.4709], ["O", 0.0611, 0.3669, 0.6739], ["O", 0.5203, 0.0891, 0.6614], ["O", 0.8278, 0.8595, 0.6433], ["Si", 0.6658, 0.2157, 0.5042], ["Si", 0.6419, 0.4239, 0.5554], ["O", 0.1947, 0.9575, 0.7038], ["O", 0.5299, 0.1467, 0.8335], ["O", 0.7393, 0.4935, 0.7032], ["O", 0.4567, 0.2835, 0.6825], ["O", 0.5962, 0.6701, 0.2811], ["O", 0.9561, 0.7934, 0.4123], ["O", 0.7184, 0.2155, 0.4507], ["Si", 0.6574, 0.6764, 0.8109], ["O", 0.8664, 0.4688, 0.4194], ["O", 0.571, 0.33, 0.2391], ["Si", 0.2038, 0.0783, 0.8125], ["O", 0.5115, 0.6023, 0.7844], ["O", 0.3264, 0.148, 0.7745], ["Si", 0.4809, 0.6145, 0.601], ["O", 0.8574, 0.0572, 0.5918], ["O", 0.4016, 0.9186, 0.7349], ["Hf", 0.877, 0.2673, 0.2961], ["O", 0.7192, 0.8397, 0.805], ["O", 0.0632, 0.0044, 0.6029], ["O", 0.6125, 0.9086, 0.3158], ["O", 0.7283, 0.161, 0.545], ["O", 0.814, 0.0728, 0.8531], ["O", 0.1604, 0.1588, 0.5291], ["O", 0.0669, 0.3166, 0.3107], ["Si", 0.7828, 0.6351, 0.7284], ["Si", 0.9029, 0.9446, 0.5963], ["O", 0.3471, 0.8875, 0.8282], ["O", 0.6679, 0.9236, 0.6961], ["O", 0.8083, 0.2626, 0.36], ["O", 0.2423, 0.6302, 0.4705], ["O", 0.3455, 0.6952, 0.7837], ["O", 0.0983, 0.2742, 0.7533], ["O", 0.7509, 0.625, 0.7859], ["Hf", 0.6639, 0.3187, 0.6686], ["Si", 0.948, 0.1556, 0.4493], ["O", 0.0931, 0.7217, 0.3086], ["Si", 0.635, 0.1619, 0.7911], ["Si", 0.6388, 0.785, 0.3242], ["Si", 0.6841, 0.948, 0.8277], ["O", 0.8494, 0.8447, 0.5504], ["Si", 0.2135, 0.1875, 0.4746], ["O", 0.2396, 0.2933, 0.6739], ["O", 0.4616, 0.4757, 0.6244], ["O", 0.2696, 0.0519, 0.8606], ["O", 0.6455, 0.6371, 0.8672], ["O", 0.1536, 0.7598, 0.763], ["O", 0.7864, 0.2678, 0.8099], ["O", 0.7452, 0.58, 0.5711], ["Si", 0.7306, 0.6921, 0.5395], ["Si", 0.3431, 0.028, 0.4997], ["O", 0.6048, 0.337, 0.6035], ["O", 0.6606, 0.1461, 0.2743], ["Si", 0.865, 0.2342, 0.8515], ["Si", 0.2047, 0.452, 0.3216], ["O", 0.9402, 0.4551, 0.2731], ["Si", 0.2455, 0.6656, 0.6019], ["O", 0.1483, 0.176, 0.8298], ["Si", 0.1347, 0.3003, 0.8098], ["Si", 0.1729, 0.3609, 0.7057], ["Si", 0.3578, 0.5615, 0.7765], ["O", 0.5837, 0.6734, 0.5558], ["O", 0.5693, 0.9121, 0.2226], ["O", 0.5506, 0.7369, 0.6409], ["O", 0.4851, 0.589, 0.4559], ["O", 0.3298, 0.7796, 0.6416], ["O", 0.0801, 0.056, 0.3413], ["O", 0.5414, 0.4554, 0.3383], ["Si", 0.373, 0.3228, 0.6445], ["O", 0.8361, 0.2814, 0.9027], ["Si", 0.9918, 0.4002, 0.6295], ["Si", 0.8398, 0.3167, 0.4141], ["O", 0.5969, 0.2064, 0.7417], ["Si", 0.4882, 0.5487, 0.3163], ["O", 0.3177, 0.2106, 0.6034], ["O", 0.0814, 0.1352, 0.44], ["O", 0.271, 0.4455, 0.8154], ["Si", 0.089, 0.8513, 0.7426], ["O", 0.3227, 0.2416, 0.3744], ["O", 0.6302, 0.0155, 0.7886], ["Si", 0.2381, 0.1046, 0.3417], ["O", 0.0845, 0.9392, 0.7885], ["O", 0.4331, 0.0048, 0.9126], ["Si", 0.5762, 0.9808, 0.2737], ["O", 0.3083, 0.3468, 0.4682], ["O", 0.338, 0.4588, 0.2962], ["O", 0.3096, 0.1355, 0.2894], ["O", 0.2372, 0.7374, 0.5542], ["Si", 0.2047, 0.73, 0.4981], ["O", 0.2021, 0.5817, 0.2973], ["O", 0.1218, 0.6652, 0.2215], ["Hf", 0.5028, 0.1886, 0.2865], ["O", 0.0929, 0.5589, 0.6186], ["Si", 0.2, 0.0923, 0.5726], ["Hf", 0.9368, 0.9405, 0.3862], ["O", 0.7489, 0.6565, 0.4851], ["O", 0.6896, 0.6952, 0.7081], ["O", 0.716, 0.3733, 0.5174], ["O", 0.8413, 0.3549, 0.6471], ["Si", 0.874, 0.1752, 0.5559], ["O", 0.2979, 0.5068, 0.7234], ["O", 0.9683, 0.2979, 0.4301], ["O", 0.5381, 0.393, 0.4298], ["Hf", 0.2764, 0.8411, 0.3355], ["Si", 0.3078, 0.8113, 0.7772], ["O", 0.5463, 0.2422, 0.3536], ["Si", 0.6914, 0.8073, 0.6736], ["O", 0.3031, 0.8829, 0.4778], ["O", 0.0238, 0.3138, 0.8409], ["Hf", 0.3852, 0.1004, 0.7153], ["O", 0.2565, 0.9827, 0.3645], ["Hf", 0.8911, 0.6341, 0.452], ["Hf", 0.356, 0.6276, 0.4188], ["O", 0.9278, 0.152, 0.5059], ["Si", 0.3957, 0.0258, 0.8587], ["H", 0.6575, 0.932, 0.2118], ["H", 0.9323, 0.0886, 0.2624], ["H", 0.5428, 0.3857, 0.223], ["H", 0.1255, 0.6073, 0.1972], ["H", 0.6143, 0.6834, 0.8878], ["H", 0.7714, 0.3119, 0.9017], ["H", 0.4776, 0.8249, 0.858], ["H", 0.5015, 0.9786, 0.9138]]}, "structure_after_r2scan": {"lattice_angstrom": [[11.424, 0.0, 0.0], [-5.712, 9.894, 0.0], [0.0, 0.0, 27.974]], "sites_fractional": [["W", 0.0979, 0.7103, 0.0672], ["Se", 0.765, 0.3775, 0.0071], ["Se", 0.7647, 0.3764, 0.1265], ["W", 0.2651, 0.043, 0.0671], ["Se", 0.9319, 0.7104, 0.0074], ["Se", 0.9316, 0.7097, 0.1272], ["W", 0.0984, 0.21, 0.0674], ["Se", 0.7652, 0.8765, 0.0076], ["Se", 0.7648, 0.8762, 0.1269], ["W", 0.2663, 0.543, 0.0666], ["Se", 0.9324, 0.2087, 0.0074], ["Se", 0.9317, 0.21, 0.1273], ["W", 0.4308, 0.876, 0.0669], ["Se", 0.098, 0.5429, 0.0074], ["Se", 0.098, 0.5411, 0.1253], ["W", 0.4313, 0.376, 0.0671], ["Se", 0.0981, 0.043, 0.0076], ["Se", 0.0987, 0.0432, 0.127], ["W", 0.5976, 0.7098, 0.0672], ["Se", 0.2649, 0.3756, 0.0072], ["Se", 0.2655, 0.3769, 0.1269], ["W", 0.7661, 0.0438, 0.0674], ["Se", 0.4321, 0.7102, 0.007], ["Se", 0.4307, 0.7096, 0.1267], ["W", 0.5977, 0.2111, 0.0666], ["Se", 0.2635, 0.8756, 0.0075], ["Se", 0.2654, 0.8768, 0.127], ["W", 0.7655, 0.544, 0.0671], ["Se", 0.4305, 0.2096, 0.007], ["Se", 0.4315, 0.2096, 0.1269], ["W", 0.9318, 0.8762, 0.0674], ["Se", 0.598, 0.5433, 0.0075], ["Se", 0.5982, 0.5431, 0.1269], ["W", 0.9303, 0.3744, 0.0667], ["Se", 0.5998, 0.0436, 0.0079], ["Se", 0.5978, 0.0451, 0.1261], ["Si", 0.5099, 0.3265, 0.3769], ["Hf", 0.5055, 0.8944, 0.6767], ["O", 0.8612, 0.0238, 0.4135], ["O", 0.538, 0.4129, 0.5236], ["O", 0.0674, 0.6761, 0.4901], ["O", 0.5375, 0.6675, 0.3574], ["O", 0.298, 0.0924, 0.4627], ["O", 0.5185, 0.1243, 0.5033], ["O", 0.2622, 0.4811, 0.3782], ["O", 0.4544, 0.9589, 0.2867], ["Si", 0.0996, 0.6034, 0.278], ["O", 0.5807, 0.8584, 0.8711], ["O", 0.8126, 0.8269, 0.3415], ["O", 0.9508, 0.7313, 0.72], ["O", 0.9863, 0.3137, 0.5726], ["O", 0.2865, 0.0138, 0.5517], ["O", 0.3825, 0.7798, 0.3842], ["O", 0.3478, 0.5811, 0.5909], ["O", 0.891, 0.1071, 0.2589], ["Si", 0.492, 0.4386, 0.4708], ["O", 0.0793, 0.3341, 0.6617], ["O", 0.5371, 0.0727, 0.6612], ["O", 0.8476, 0.8713, 0.6464], ["Si", 0.6804, 0.2116, 0.5003], ["Si", 0.6613, 0.4148, 0.5553], ["O", 0.2042, 0.9433, 0.7018], ["O", 0.5321, 0.137, 0.8328], ["O", 0.7516, 0.4753, 0.7022], ["O", 0.4735, 0.2663, 0.6786], ["O", 0.6206, 0.665, 0.2806], ["O", 0.9794, 0.7968, 0.4146], ["O", 0.7328, 0.214, 0.4466], ["Si", 0.6545, 0.6604, 0.8058], ["O", 0.8839, 0.4684, 0.4169], ["O", 0.6038, 0.3417, 0.245], ["Si", 0.2073, 0.0679, 0.809], ["O", 0.515, 0.5926, 0.7745], ["O", 0.332, 0.1365, 0.7715], ["Si", 0.4978, 0.6094, 0.6021], ["O", 0.8731, 0.055, 0.5885], ["O", 0.4094, 0.9085, 0.7361], ["Hf", 0.9034, 0.2677, 0.2936], ["O", 0.7207, 0.8249, 0.8031], ["O", 0.08, 0.0058, 0.6032], ["O", 0.6454, 0.9088, 0.314], ["O", 0.7367, 0.1463, 0.5394], ["O", 0.8244, 0.0599, 0.8511], ["O", 0.1682, 0.1501, 0.5265], ["O", 0.0908, 0.3191, 0.3116], ["Si", 0.7916, 0.6183, 0.7258], ["Si", 0.9191, 0.9441, 0.5972], ["O", 0.3538, 0.8786, 0.8299], ["O", 0.6746, 0.9054, 0.7022], ["O", 0.8302, 0.2635, 0.3568], ["O", 0.2717, 0.6307, 0.4713], ["O", 0.3525, 0.6866, 0.785], ["O", 0.0942, 0.269, 0.7504], ["O", 0.752, 0.6111, 0.7823], ["Hf", 0.6781, 0.3002, 0.6679], ["Si", 0.9639, 0.1529, 0.4447], ["O", 0.1133, 0.7139, 0.3175], ["Si", 0.6403, 0.1503, 0.7922], ["Si", 0.6657, 0.7818, 0.3229], ["Si", 0.6899, 0.9345, 0.8278], ["O", 0.8649, 0.8355, 0.5541], ["Si", 0.2274, 0.1818, 0.4727], ["O", 0.2704, 0.2891, 0.6835], ["O", 0.4819, 0.4755, 0.6288], ["O", 0.2694, 0.0412, 0.8575], ["O", 0.6274, 0.6097, 0.8608], ["O", 0.1615, 0.7509, 0.764], ["O", 0.7916, 0.2556, 0.8109], ["O", 0.7619, 0.57, 0.5727], ["Si", 0.7488, 0.6833, 0.5414], ["Si", 0.3577, 0.0257, 0.4999], ["O", 0.6226, 0.3237, 0.6023], ["O", 0.6879, 0.1422, 0.2717], ["Si", 0.871, 0.22, 0.8518], ["Si", 0.2292, 0.4546, 0.3217], ["O", 0.9656, 0.4568, 0.2723], ["Si", 0.2582, 0.6539, 0.6031], ["O", 0.1505, 0.1657, 0.8246], ["Si", 0.1367, 0.2915, 0.8067], ["Si", 0.1799, 0.3495, 0.7035], ["Si", 0.3598, 0.5527, 0.7726], ["O", 0.6004, 0.6628, 0.5569], ["O", 0.5905, 0.903, 0.2216], ["O", 0.569, 0.7396, 0.6395], ["O", 0.5097, 0.5819, 0.4554], ["O", 0.3386, 0.7654, 0.644], ["O", 0.107, 0.0501, 0.3389], ["O", 0.5657, 0.4566, 0.3413], ["Si", 0.3908, 0.32, 0.6465], ["O", 0.8363, 0.2536, 0.9044], ["Si", 0.0038, 0.3836, 0.6249], ["Si", 0.8568, 0.3161, 0.4111], ["O", 0.605, 0.1929, 0.7416], ["Si", 0.5123, 0.5461, 0.3164], ["O", 0.3245, 0.2225, 0.6016], ["O", 0.0998, 0.136, 0.4364], ["O", 0.2773, 0.4338, 0.8109], ["Si", 0.0968, 0.8388, 0.7408], ["O", 0.3456, 0.2372, 0.3736], ["O", 0.6328, 0.0027, 0.7902], ["Si", 0.2657, 0.1004, 0.3403], ["O", 0.088, 0.9295, 0.7847], ["O", 0.4285, 0.003, 0.9139], ["Si", 0.6031, 0.9767, 0.2719], ["O", 0.3284, 0.3405, 0.4683], ["O", 0.3612, 0.4573, 0.2972], ["O", 0.3392, 0.1328, 0.2885], ["O", 0.2506, 0.7275, 0.5557], ["Si", 0.2252, 0.7237, 0.499], ["O", 0.2277, 0.5842, 0.2967], ["O", 0.1423, 0.6882, 0.2283], ["Hf", 0.5327, 0.1874, 0.2855], ["O", 0.1054, 0.5446, 0.6191], ["Si", 0.2144, 0.0954, 0.5718], ["Hf", 0.962, 0.94, 0.3837], ["O", 0.7719, 0.6519, 0.4871], ["O", 0.7013, 0.676, 0.7011], ["O", 0.7375, 0.3686, 0.5164], ["O", 0.8567, 0.3362, 0.6467], ["Si", 0.8846, 0.1662, 0.5503], ["O", 0.2893, 0.5041, 0.7201], ["O", 0.9846, 0.2978, 0.4286], ["O", 0.5578, 0.3813, 0.4308], ["Hf", 0.3049, 0.8382, 0.3361], ["Si", 0.3155, 0.803, 0.779], ["O", 0.5709, 0.2399, 0.3526], ["Si", 0.7065, 0.8014, 0.6745], ["O", 0.3208, 0.8791, 0.4809], ["O", 0.0298, 0.3057, 0.8398], ["Hf", 0.394, 0.0867, 0.7143], ["O", 0.2862, 0.9812, 0.3643], ["Hf", 0.9123, 0.6325, 0.4513], ["Hf", 0.3843, 0.6284, 0.4189], ["O", 0.9369, 0.1381, 0.501], ["Si", 0.3982, 0.019, 0.8589], ["H", 0.6729, 0.9108, 0.2091], ["H", 0.9686, 0.095, 0.259], ["H", 0.6686, 0.4147, 0.2258], ["H", 0.1309, 0.6376, 0.1993], ["H", 0.6021, 0.6593, 0.8822], ["H", 0.8316, 0.3346, 0.9088], ["H", 0.487, 0.8255, 0.8632], ["H", 0.5148, 0.0111, 0.9214]]}, "definitions": "The barrier for holes is the channel's valence edge less the insulator's, and that for electrons is the insulator's conduction edge less the channel's. By our own rule, the glass's valence edge passes over one filled level for every 20 anions, which in oxides usually puts it 0.2 to 0.7 eV under the highest, and with nitrogen can put it further. Its conduction edge passes over up to as many empty levels that are spread over fewer than ten atoms.", "run_times": ["r²SCAN and HSE06 on the channel in our DFT code, 2 runs (3 to 12 atoms): 24 to 45 s each on 16 vCPUs (AMD EPYC, Intel Xeon).", "melt, quench and vibrations of the glass with PET-MAD, 6 runs (105 atoms): 878 to 936 s each on 4 vCPUs (Intel Xeon).", "r²SCAN relaxation of the glass in our DFT code, 6 runs (105 atoms): 92 to 231 s each on 16 vCPUs (AMD EPYC, Intel Xeon).", "levels of the glass in our DFT code, once with HSE06 and twice with dielectric-dependent PBE0, 6 runs (105 atoms): 227 to 608 s each on 16 vCPUs (AMD EPYC, Intel Xeon).", "melt and quench of the film with PET-MAD, 16 runs (147 atoms): 2,229 to 2,864 s each on 4 vCPUs (AMD EPYC).", "relaxation of the sheet on the film with PET-MAD and D3, 16 runs (183 atoms): 374 to 1,262 s each on 4 vCPUs (AMD EPYC).", "r²SCAN+rVV10 relaxation of the stack in our DFT code, 16 runs (183 atoms): 107 to 355 s each on 16 vCPUs (AMD EPYC, Intel Xeon)."]}